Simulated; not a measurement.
{"formula": "TiRhAu", "space_group": "Cmcm", "property": "optical response and colour of a metal", "method": {"name": "r²SCAN", "program": "dft", "known_error": "In our tests on 21 metals, its reflectance near 633 nm missed the measured one by 4 percentage points in the median, but by 19 to 28 in copper, TiN and AuAl₂, and in an earlier test by 38 in VN."}, "notes": ["The spectrum is that of independent particles, without local fields or spin–orbit coupling. The free electrons' damping isn't calculated, but taken as 0.1 eV. The transitions between bands are smeared by 0.1 eV, and their lifetimes, which would smooth peaks and dips, are left out.", "A reflectance is a flat surface's at normal incidence, and the colour is that of its mirror reflection in daylight. They and ε are means over polarisations. The film is free-standing and has that mean ε, and the sunlight is AM1.5G. The sphere is far smaller than the wavelength, and a value for a range is a mean over photon energy. The dip is the lowest clear local minimum from 390 to 750 nm, and its place is only rough.", "r²SCAN puts the filled d bands of Au too high, so any transitions from them begin too low, in a true metal by some tenths of an eV.", "The lowest plasmon is taken as the first energy at which ε₁ rises through zero with an ε₂ under 2, or under 5 if that zero is sharp. The strongest peak of energy loss can lie far higher. Over 8 eV ε₁ often grazes zero, so the plasmon can be many eV wide, and another zero could have counted. Its energy hasn't been tested against measurement."], "structure": {"cell": {"a": 3.835, "b": 11.97, "c": 4.112}, "sites": [["Ti", "4c", 0, 0.1126, 0.25], ["Rh", "4c", 0, 0.7488, 0.25], ["Au", "4c", 0, 0.4223, 0.25]], "relaxed_in": "r²SCAN", "starting_structure": "a calculated one from the Alexandria database"}, "values": {"unscreened_plasma_energy_of_free_electrons_eV": 3.64, "least_unscreened_plasma_energy_over_polarisations_eV": 2.93, "polarisation_of_plasmon_and_onset": "along c", "lowest_plasmon_eV": 11.7, "interband_onset_eV": null, "reflectance_percent": {"450 nm": 54, "550 nm": 56, "633 nm": 57, "650 nm": 58}, "permittivity_at_633_nm": {"ε1": 6.8, "ε2": 31}, "dip_in_reflectance": {"wavelength_nm": 410, "reflectance_percent": 52}, "interband_ε2": {"0.5 eV": 59, "0.75 eV": 42, "1 eV": 28, "1.25 eV": 22, "1.5 eV": 23, "2 eV": 30, "3 eV": 20, "5 eV": 8.6}, "colour_CIELAB": {"L*": 80, "a*": 0, "b*": 2, "C*": 2}, "sunlight_absorbed_by_an_opaque_piece_percent": 44, "daylight_through_a_10_nm_film_percent": 16, "width_of_hyperbolic_range_eV": 0.0, "absorption_of_a_small_sphere_in_water_um2_per_um3": {"400 to 700 nm": 10, "700 to 1350 nm": 4.1}, "mean_interband_ε2_from_800_to_2500_nm": 32}, "ground_state": {"method": "r²SCAN", "program": "dft", "energy_above_hull_meV_per_atom": 42, "magnetic_order": "none"}, "notes_on_the_results": {"notes": ["The free electrons' plasma energy is 3.64 eV (3.8 along a, 2.9 along b and 4.1 along c). The plasmon is given for light polarised along c, where the crystal conducts best. That polarisation's ε₁ first rises through zero at 0.75 eV, but with an ε₂ of 30 that is too damped to count as a plasmon. The lowest zero that is sharp, or has little loss, is the plasmon at 11.70 eV.", "Up to 8 eV, the mean ε₂ of the transitions between bands has a local peak of 33 at 1.8 eV. For light polarised along c, the ε₂ of the transitions between bands is already over 1 at 0.3 eV, the lowest energy that is looked at, so no onset is given. A clear window, in which it stays under 1 just above the plasmon, is looked for only where the plasmon lies under 5 eV.", "At 633 nm, depending on the polarisation, it reflects 56% along a, 61% along b and 54% along c, a contrast of 7 points.", "The absorption of a small sphere of it in water has no strong, clear peak between 0.5 and 5 eV, but rises to 59 μm² per μm³ by 5 eV. The sphere's plasmon needs ε₁ near −3.5 and a small ε₂.", "From 0.3 eV, the lowest energy that is looked at, to 0.73 eV, ε₁ is negative for one polarisation and positive for another, and that is the widest of several such stretches. But to count as hyperbolic it has to be larger in size than ε₂ in both, and no such range is 0.05 eV wide. Within that stretch it comes nearest at 0.40 eV, where ε is −45 + 75i along a, 23 + 101i along b and −47 + 67i along c."]}, "run_times": {"this_property": ["r²SCAN single point with independent-particle optics (6 atoms, 648 k-points, 324-point k-mesh for the optics, 100 bands, k·p interpolation between the k-points): 78 s on 4 vCPUs (Intel Xeon)."]}}